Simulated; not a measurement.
{"formula": "CdAl2Te4", "space_group": "I-4", "property": "point defect", "of": {"defect": "interstitial H"}, "method": {"name": "HSE06 supercell at one k-point, with the atoms held where r²SCAN+rVV10 left them after a search in PBEsol, and corrected for its size", "program": "VASP 6.6.1, with our DFT code for the band gap and the permittivities, and pydefect 0.10.1 for the correction", "known_error": "Hydrogen's levels were 0.09 eV from measured ones on average in eight semiconductors."}, "notes": ["Charges from +1 to −1 were calculated, in a supercell of 56 atoms whose images lie 12.4 Å apart. There, at one mean-value k-point, away from Γ, VASP relaxed ten defect structures with PBEsol, and then, with r²SCAN+rVV10, the best at each charge that the defect held. A relaxation stops, often at its first step in the second functional, once it is predicted to gain under 4 meV more in the first or 8 meV in the second, and that gain is counted. One that runs out of steps may have up to 50 meV left. The size correction (after Kumagai and Oba) uses a static permittivity of 9.5 to 9.6 by axis.", "Only its likeliest places were calculated, so a lower one may have been missed. Only the nearest neighbours are listed, so longer bonds may be left out.", "The remaining notes are on the crystal's structure and ground state.", "The gap in r²SCAN+rVV10 is typically 20 to 30% too narrow, by our tests.", "With spin–orbit coupling a gap in r²SCAN+rVV10 is usually too narrow, so it needn't be nearer the real one than the gap without."], "caution": "Some of these results are doubtful; see the notes after them.", "values": {"host_band_gap_eV": 2.57, "stable_charges": [1, -1], "transition_levels": [{"charges": "+1/-1", "above_valence_band_eV": 1.29, "below_conduction_band_eV": 1.28}]}, "structure": {"cell": {"a": 6.193, "c": 11.782}, "sites": [["Cd", "2a", 0, 0, 0], ["Al", "2b", 0, 0, 0.5], ["Al", "2c", 0, 0.5, 0.25], ["Te", "8g", 0.2261, 0.2455, 0.6378]], "relaxed_in": "r²SCAN+rVV10", "starting_structure": "a calculated one from the Materials Project"}, "ground_state": {"method": "r²SCAN+rVV10", "program": "our DFT code", "energy_above_hull_meV_per_atom": 0, "magnetic_order": "none"}, "notes_on_the_results": {"notes": ["VASP then ran HSE06 on four of the defect's structures and on the perfect cell, with the atoms held. Those are the states that were stable in r²SCAN or might become so, and the hybrid hasn't tested any other charge. The valence-band top is the perfect cell's highest level, moved by r²SCAN's step from its k-point to the true top, and the gap of 2.6 eV is HSE06's by our DFT code. These values leave out spin–orbit coupling, which narrows the ground state's gap by 0.26 eV.", "As the Fermi level rises through the gap, the defect's charge goes from +1 to −1. (+1/−1) lies 1.29 eV above the valence-band top and 1.28 eV below the conduction-band bottom. It takes more than one electron at once (negative U), and there the charge 0 lies 0.78 eV higher.", "Counting from the valence-band top, the study from r²SCAN+rVV10's energies, in the same gap, has (+1/−1) at 1.20 eV.", "At a charge of +1, it has 1 Te at 1.69 Å. At a charge of −1, it has 2 Al at 1.77 Å.", "HSE06 often makes so wide a gap too narrow, by a few tenths of an eV or, in the widest, by over 2 eV, so levels may lie further from one edge or both than is given, and one just inside the true gap may be missed."]}, "run_times": {"this_property": ["Our DFT code, r²SCAN single point, 2 runs (7 atoms): 9 s (4×4×4 k-mesh) and 17 s (200 k-points) on 4 vCPUs (AMD EPYC).", "Our DFT code, r²SCAN single point with band energies, 2 runs (7 atoms, 4×4×4 k-mesh): 11 s (bands at 26 k-points) and 18 s (bands at 62 k-points) on 4 vCPUs (AMD EPYC).", "Our DFT code, HSE06 single point with band energies (7 atoms, 4×4×4 k-mesh, bands at 2 k-points): 56 s on 16 vCPUs (AMD EPYC).", "Our DFT code, r²SCAN single point with band energies (7 atoms, 75 k-points, bands at 4 k-points): 9 s on 4 vCPUs (Intel Xeon 6975P-C).", "Our DFT code, r²SCAN DFPT Γ-point phonons, permittivity and Born charges with their ground state (7 atoms, 75 k-points, 7×7×7 k-mesh for the density and further k-points of its own for the field's response): 2.2 min on 4 vCPUs (AMD EPYC 9R45).", "pydefect, finite-size charge corrections, 21 runs: 2 to 4 s each on 4 vCPUs, summing to 54 s.", "Its runs, timed or not, include those on the perfect crystal, and the semilocal search for the defect's structures."]}}